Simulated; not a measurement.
{"formula": "TbNiSb", "space_group": "F-43m", "property": "relaxed structure and formation energy", "method": {"name": "r²SCAN", "program": "our DFT code", "known_error": "On compounds of trivalent lanthanides with 4f in the core in our tests, it missed measured volumes by 1.5% and five formation enthalpies by 0.1 eV per atom on average. Its competing phases and elements may have used one too. Put on one zero, their energies agreed within 0.13 meV per atom in nine of ten, but about one magnetic run in fifty ended in another state."}, "notes": ["A learned potential took the relaxation's first steps, and DFT finished it. No distortion of lower symmetry was looked for, except any that an order of spins or orbitals brings, so the crystal may be unstable against one.", "The values with spin–orbit coupling rest on a further run, with no atom moved. All the others leave it out.", "The hull is built from a list of measured and predicted phases of these elements, in the same method. Most of those were relaxed by a learned potential and then loosely by DFT, which in a few left the potential's cell as it was.", "Tb is calculated as trivalent, with its 4f electrons held in the core, so their moment and levels are left out. Its PAW file is pslibrary's, regenerated with an added f projector that was set by agreement with VASP.", "Its values with spin–orbit coupling are our DFT code's without it, plus the changes that VASP finds in r²SCAN, since our DFT code can't add it with our PAW files that hold 4f electrons in the core."], "caution": "Some of these results are doubtful; see the notes after them.", "structure": {"cell": {"a": 6.333}, "sites": [["Tb", "4a", 0, 0, 0], ["Ni", "4c", 0.25, 0.25, 0.25], ["Sb", "4b", 0.5, 0.5, 0.5]], "relaxed_in": "r²SCAN", "before_relaxation": {"source": "a measured one from the Crystallography Open Database", "space_group": "F-43m", "cell": {"a": 6.327}, "sites": [["Tb", "4a", 0, 0, 0], ["Ni", "4c", 0.25, 0.25, 0.25], ["Sb", "4b", 0.5, 0.5, 0.5]]}}, "values": {"formation_energy_eV_per_atom": -1.008, "energy_above_hull_meV_per_atom": 0, "band_gap_eV": 0.43, "gap_is_direct": false, "least_direct_gap_eV": 1.33, "density_g_per_cm3": 8.88, "volume_Å3_per_atom": 21.17, "magnetic_order_without_4f_moments": "none", "formation_energy_with_spin_orbit_eV_per_atom": -1.004, "band_gap_with_spin_orbit_eV": 0.42, "least_direct_gap_with_spin_orbit_eV": 1.25, "dimensions_of_bonding": 3, "is_polar": false, "nearest_neighbours_Å": {"Ni–Sb": 2.74, "Tb–Ni": 2.74}, "neighbours": {"Tb": "4 Ni at 2.74 Å and 6 Sb at 3.17 Å", "Ni": "4 Tb at 2.74 Å and 4 Sb at 2.74 Å", "Sb": "4 Ni at 2.74 Å and 6 Tb at 3.17 Å"}, "lowest_mixture_of_other_formulas": [{"formula": "TbSb", "space_group": "Fm-3m", "share_of_atoms": 0.667, "formation_energy_eV_per_atom": -1.398, "structure_is_from": "the Materials Project"}, {"formula": "Ni", "share_of_atoms": 0.333}], "energy_above_that_mixture_meV_per_atom": -76}, "measured": ["Measured at an unlisted temperature: a = 6.327 Å (Proc. Rare Earth Res. Conf., 11th 2, 642, 1974; COD 1537829). The relaxed volume is 0.3% larger.", "Measured: volume 21.11 Å³/atom (diffraction)."], "notes_on_the_results": {"notes": ["With a gap as narrow as this crystal's, r²SCAN can put the wrong valley lowest, as it does in Ge.", "The formation energy is relative to hcp Tb (with weak ferromagnetic 5d moments in r²SCAN; another order or stacking of that metal may lie slightly lower), ferromagnetic fcc Ni and rhombohedral Sb.", "Learned potentials relaxed some other structures of this formula and put them higher, and DFT didn't calculate them, so one may still be lower. The nearest are in space groups P6_3/mmc and P6_3mc, and are estimated to lie about 45 and 70 meV per atom higher.", "The relaxed crystal is itself among the listed phases, one from the Materials Project, and the Materials Project or the COD lists a sample in its space group.", "Formation energies here have false steps from one lanthanide to the next. The energy above the hull mostly cancels these steps. These calculations overstate the lanthanides' contraction. In our r²SCAN tests against measured cells, insulators' volumes were typically 2% too large with Pr or Nd and 1 to 2% too small with Dy to Tm, against 0.5% too large with Y, La or Lu.", "No moments survive from a start with parallel spins.", "The band gap is indirect, from Γ to X. The least direct gap lies at a point near k = (0.17, 0.06, 0). Here k is in the reciprocal axes of the conventional cell.", "In VASP's r²SCAN, the gap with spin–orbit coupling is 0.42 eV, against 0.44 eV without it.", "Without spin–orbit coupling, a narrow gap in r²SCAN of a compound of Sb, Te, Hg or Tl can be too wide as well as too narrow."]}, "run_times": {"relaxation_and_ground_state": ["Our DFT code, r²SCAN single point, 3 runs (3 atoms): from 6 s (9×9×9 k-mesh) to 7 s (864 k-points) on 4 vCPUs (AMD EPYC), summing to 20 s.", "Our DFT code, r²SCAN relaxation (3 atoms, 7×7×7 k-mesh, 4 steps): 7 s on 4 vCPUs (AMD EPYC).", "Our DFT code, r²SCAN single point with band energies, 3 runs (3 atoms, 7×7×7 k-mesh): from 3 s (bands at 15 k-points) to 7 s (bands at 73 k-points) on 4 vCPUs (AMD EPYC), summing to 14 s."]}}